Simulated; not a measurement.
{"formula": "Ba2InTaO6", "space_group": "Fm-3m", "property": "surface energy and band edges", "of": {"face": "(1 1 0)", "termination": "2 O, with Ba2InTaO2 at 1.41 Å beneath it as cut"}, "method": {"name": "r²SCAN on a slab, with HSE06 for the band edges that are marked so", "program": "dft", "known_error": "In our tests on ten faces, ionisation energies were on average 0.4 eV off in HSE06 and 0.8 in r²SCAN, and up to 1.1 and 1.7 too low (MgO), and seven faces' affinities 0.3 and 0.4 eV off on average, and up to 0.9 and 1.2; the surface energy is untested."}, "notes": ["The band edges are the crystal's own, and leave out the face's states in the gap.", "The cut parts a slightly buckled plane of atoms, and a face that ends in the whole plane can have very different values.", "The cut breaks 24.6 Ba–O (2.94 Å) and 8.2 In–O (2.16 Å) bonds per nm², for the two new faces together.", "The slab is bare and stoichiometric. A learned potential (PET-OMat) chose its cut and starting positions, from which r²SCAN relaxed it, with its middle held. A reconstruction may have been missed.", "The values leave out spin–orbit coupling.", "The remaining notes are on the crystal's structure and ground state.", "In a wide-gap oxide of Ti, V, Nb, Ta, Mo or W, the gap in r²SCAN is typically 0 to 15% below the measured edge of absorption, by our tests."], "values": {"surface_energy_J_per_m2": 1.45, "ionisation_energy_eV": 6.34, "electron_affinity_eV": 1.54, "ionisation_energy_hse06_eV": 7.04, "electron_affinity_hse06_eV": 1.13, "gap_at_face_eV": 1.91, "filled_surface_states_above_valence_top_eV": 0.47, "empty_surface_states_below_conduction_bottom_eV": 2.42, "tensile_surface_stress_averaged_over_directions_N_per_m": 0.0, "outer_atoms_move_out_from_slab_middle_A": {"O": -0.14}}, "structure": {"cell": {"a": 8.305}, "sites": [["Ba", "8c", 0.25, 0.25, 0.25], ["In", "4a", 0, 0, 0], ["Ta", "4b", 0.5, 0.5, 0.5], ["O", "24e", 0.2604, 0, 0]], "relaxed_in": "r²SCAN", "starting_structure": "a calculated one from the Materials Project", "slab": {"atoms": 60, "thickness_A": 17.6, "surface_cell": {"a": 5.87, "b": 8.3, "gamma": 90.0}}}, "ground_state": {"method": "r²SCAN", "program": "dft", "energy_above_hull_meV_per_atom": 0, "magnetic_order": "none"}, "run_times": {"this_property": ["The learned potential PET-OMat, first guess at the structure, which DFT may not use (10 atoms): 8 s on 4 vCPUs (AMD EPYC).", "The learned potential PET-OMat, screening and relaxations of candidate slabs, 3 runs (at most 128 atoms): from 85 s (1 face) to 6.2 min (8 faces) on 16 vCPUs (AMD EPYC), summing to 9.1 min.", "r²SCAN single point, 9 runs: from 11 s (10 atoms, 96 k-points) to 49 s (50 atoms, 16 k-points, cell with vacuum) on 4 vCPUs (AMD EPYC), summing to 4.1 min.", "r²SCAN single point, 4 runs (cell with vacuum): from 18 s (60 atoms, 6 k-points) to 42 s (100 atoms, 8 k-points) on 16 vCPUs (AMD EPYC), summing to 1.8 min.", "r²SCAN relaxation in a fixed cell, 6 runs (cell with vacuum): from 12 s (30 atoms, 9 k-points, 6 steps) to 75 s (100 atoms, 6 k-points, 8 steps) on 16 vCPUs (AMD EPYC), summing to 3.3 min.", "r²SCAN single point with band energies, 3 runs (cell with vacuum): from 36 s (50 atoms, 16 k-points, bands at 17 k-points) to 1.9 min (100 atoms, 8 k-points, bands at 18 k-points) on 16 vCPUs (AMD EPYC), summing to 3.6 min.", "r²SCAN single point with band energies (10 atoms, 4×4×4 k-mesh, bands at 1 k-point): 7 s on 4 vCPUs (AMD EPYC).", "HSE06 single point with band energies (10 atoms, 4×4×4 k-mesh, bands at 1 k-point): 12 s on 16 vCPUs (AMD EPYC).", "HSE06 single point, 3 runs (cell with vacuum): from 3.0 min (30 atoms, 9 k-points) to 22 min (60 atoms, 6 k-points) on 16 vCPUs (AMD EPYC), summing to 31 min.", "Together these used 13 vCPU-hours.", "These runs were for 3 cuts of its faces together."]}}